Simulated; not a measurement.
{"step": "Mo(NH3)I3* → MoI3* + NH3*", "face": "β-Mo₂N(001)", "about": "Part of a network of reactions for the thermal atomic layer deposition of Mo2N on itself. The slab was cut from the crystal at rev-vdW-DF2's lattice (a = 4.244, c = 7.987 Å), and is 10.3 Å thick, with its lowest 67% of atoms held and Mo and N outermost. In rev-vdW-DF2 it had the lowest surface energy of 12 endings with the film's own formula, of 8 low-index faces that aren't polar, each in its smallest cell. In rev-vdW-DF2's tests of this slab with Cl, CO and an adatom, a finer k-mesh than the energies' moved an energy of adsorption by up to 0.03 eV (1.3%), a wider cell (where the site was the same) by 0.01 eV (0.4%), and more held layers by 0.01 eV (0.6%), where the percentages are of those energies' mean size. In rev-vdW-DF2 3.5% of the bulk crystal's phonon modes are imaginary, down to 125i cm⁻¹, so it may distort, though this slab didn't. By that functional's static energies this ending would take up more N wherever the film is stable, so a lone fragment here binds to a face that would probably be partly covered. Vibrations are taken on a rigid slab, so by the reduced mass the stretch of a bond to one of its N, other than H's, can be a quarter or more too low. The film is taken to be this form of the crystal, though it may grow in another, or be amorphous.", "method": "Plane-wave PAW DFT in our DFT code. rev-vdW-DF2 made the structures and vibrations, from starts that learned potentials proposed, and r²SCAN+rVV10, optB88-vdW and RPBE are single points on those structures. optB88-vdW is close kin to rev-vdW-DF2, so their agreement shows little, and RPBE has no dispersion, so it binds large fragments too weakly. A star marks what is adsorbed. Each fragment is alone in its cell on a clean face, where a film that grows is crowded and rough. Energies are electronic, with no zero-point energy unless they say so. The slab is Mo108N54, with its lowest 108 atoms held, in a cell of 1.62 nm² by 27.5 Å, with a dipole correction. Its k-mesh is 2×2 shifted for structures and 2×2 shifted for energies, which are extrapolated from a Gaussian smearing of 0.2 eV. Each energy had a search for lower electronic states. rev-vdW-DF2's also tested for a magnet, and the other methods have spin only where it found one. Wavenumbers are with the slab held still, so by the reduced mass the stretch of a bond to one of its atoms is too low, by up to about half where that atom is much the lighter. Reactants and products are each at their lowest found, and apart, from runs that aren't among those timed here. Atoms count as bonded within 1.22 times the sum of their covalent radii plus 0.1 Å, and hollows of different stacking aren't told apart.", "search": "The learned potential PET-MAD began 36 scans and 80 guesses with the bonds half made, and refined the lowest. DFT tried 1 of the lowest paths, and a lower one may exist. Moves between sites and conformers are taken to be faster than the step. One calculator jumped between all these structures, which is the likely cause of any warning on its trajectory's energy.", "known_errors": ["Against 15 barriers of small molecules on Ru, Rh, Ir and NiAl, derived from measurements (three are those of functionals that match molecular beams, one of them RPBE), the mean absolute error was 0.41 eV (46% of the mean size) in rev-vdW-DF2, 0.50 (55%) in r²SCAN+rVV10, 0.35 (39%) in optB88-vdW and 0.16 (18%) in RPBE. On average rev-vdW-DF2 put the 7 from the gas 0.56 eV (77%) too low, the 5 splittings on the surface 0.29 eV (31%) too low and the 3 recombinations 0.28 eV (22%) too high. In rev-vdW-DF2, 29 differences between them of over 0.2 eV (0.87 on average) were 58% off, and 86% had the right sign. So rev-vdW-DF2 missed our pass mark (0.2 eV and 25%, with differences under 50% off and 85% right in sign). RPBE met it. Trends between faces are barely tested. No measured case had a halogen, a precursor or a large ligand, or was on Mo or a silicide.", "In all 26 whole reactions that were checked against tabulated enthalpies (of metal halides, carbonyls and RuO₄), all four methods put the way from the gaseous precursor to the film too far uphill, by a mean 1.6 to 1.9 eV a molecule (47% to 57% of the mean size). Their spread doesn't show this error, and how it's shared among the steps is unknown.", "A random 162 steps were searched again on PET-MAD alone, about three times as hard and from another seed. In rev-vdW-DF2 its top was over 0.1 eV lower (about 14% of a typical barrier) in 24, and that much higher in 11. Only 10 of the lower ones were converged saddles that lead to the products, and those were at most 0.5 eV lower.", "As a test of the program alone, VASP made r²SCAN+rVV10 single points on the same structures for 1099 steps of smaller fragments without spin. Its barriers differed from our DFT code's by a mean 0.004 eV (0.6% of their mean size), and by at most 0.03."], "outcome": "On the lowest proposed path DFT found no saddle, and its start relaxed straight to the products. The top is no stationary point: DFT relaxed it with its reacting coordinates held where PET-MAD's path was highest, and with springs on any other bond within the adsorbate that was about to part.", "top_above_the_reactants_eV": {"rev-vdW-DF2": 0.2, "r²SCAN+rVV10": 0.03, "optB88-vdW": 0.31, "RPBE": 0.1, "range": "0.28 eV, 175% of their mean size (0.28 eV without RPBE)"}, "reaction_energy_eV": {"rev-vdW-DF2": -0.3, "r²SCAN+rVV10": -0.03, "optB88-vdW": -0.2, "RPBE": -0.2, "range": "0.27 eV, 148% of their mean size (0.27 eV without RPBE)", "signs": "too near zero to tell"}, "rates": {"about": "By transition-state theory, at kT/h over the highest in free energy of the top and the two sides, with no tunnelling, diffusion or count of equivalent paths. Where two fragments meet, a constant is per site, and is to be multiplied by both coverages. The adsorbate's atoms vibrate harmonically on a rigid slab, with imaginary modes and those under 50 cm⁻¹ raised to that, which understates the entropy of what is loosely bound.", "°C": [200, 300, 400], "forward": {"rev-vdW-DF2_zero_point_change_to_the_top_eV": -0.06, "rev-vdW-DF2_prefactor_over_the_top_at_300_°C_per_s": "6.1e+12", "log10_rate_constant_per_s": {"rev-vdW-DF2": [11.3, 11.6, 11.8], "r²SCAN+rVV10": [13.0, 13.0, 13.0], "optB88-vdW": [10.1, 10.6, 10.9], "RPBE": [12.3, 12.4, 12.5], "range": [2.9, 2.4, 2.1], "range_without_RPBE": [2.9, 2.4, 2.1]}}, "backward": {"rev-vdW-DF2_zero_point_change_to_the_top_eV": -0.04, "rev-vdW-DF2_prefactor_over_the_top_at_300_°C_per_s": "2.8e+11", "log10_rate_constant_per_s": {"rev-vdW-DF2": [6.6, 7.5, 8.1], "r²SCAN+rVV10": [11.2, 11.2, 11.3], "optB88-vdW": [6.5, 7.3, 8.0], "RPBE": [8.7, 9.2, 9.5], "range": [4.7, 3.9, 3.3], "range_without_RPBE": [4.7, 3.9, 3.3]}}}, "in_rev-vdW-DF2": {"apart": {"Mo(NH3)I3*": "Mo to 2 Mo; I to 2 Mo (×2); I to 1 Mo", "MoI3*": "Mo to 4 Mo and 1 N; I to 4 Mo (×2); I to 1 Mo", "NH3*": "N to 1 Mo"}, "along_the_path": {"top": {"eV_against_the_top_on_the_structures_mesh": 0.0, "parting_Mo1–N5_Å": 2.4, "bonded": "Mo to 4 Mo; I to 1 Mo (×3); N to 1 Mo"}, "after": {"eV_against_the_top_on_the_structures_mesh": -1.11, "parting_Mo1–N5_Å": 3.07, "bonded": "Mo to 5 Mo; I to 4 Mo; I to 1 Mo (×2); N to 1 Mo"}}, "at_the_top": {"bonds_to_the_slab_Å": {"Mo1–Mo(s)": [2.75, 2.84, 2.91, 2.92], "I2–Mo(s)": [2.78], "I3–Mo(s)": [2.84], "I4–Mo(s)": [2.84], "N5–Mo(s)": [2.46]}, "own_bonds_Å": {"Mo1–I2": 2.85, "Mo1–I3": 2.8, "Mo1–I4": 2.8, "Mo1–N5": 2.4, "N5–H6": 1.03, "N5–H7": 1.05, "N5–H8": 1.03}, "bader_charge_e": -0.66, "bader_charges_e": {"Mo1": 0.59, "I2": -0.4, "I3": -0.43, "I4": -0.43, "N5": -1.13, "H6": 0.4, "H7": 0.35, "H8": 0.39}, "work_function_eV": {"clean": 4.16, "with_it": 3.97}, "d_band_centre_of_the_bonded_atoms_when_clean_eV": -0.31, "moment_of_the_cell_μB": 1.31, "largest_move_of_a_slab_atom_Å": 0.14, "wavenumbers_cm-1": "7i 27 32 43 69 75 81 92 108 113 118 143 168 171 191 262 555 622 1214 1517 1550 2929 3291 3376", "structure_Å": "Mo1 0.00 0.00 1.71; I2 0.01 -2.75 2.45; I3 -2.68 0.09 2.51; I4 2.68 0.11 2.51; N5 -0.01 2.34 2.23; H6 0.81 2.31 2.85; H7 0.03 3.28 1.77; H8 -0.88 2.35 2.79; Mo(s) -2.13 0.09 -0.28; Mo(s) 2.13 0.09 -0.27; Mo(s) 0.00 -1.96 -0.21; Mo(s) 0.00 2.09 -0.21"}}, "notes": ["Whatever has over nine atoms other than H, or touched its own image, is in a wider cell than the rest. Each energy is taken against its own cell's clean slab.", "Past the top further bonds part, to give MoI2* + NH3* + I*, so the path doesn't end at the equation's products, and any backward rate follows only from detailed balance."], "doubts": ["Some of these results are doubtful; see the notes after them."], "notes_on_the_results": {"doubts": ["Mo(NH3)I3* has a moment in r²SCAN+rVV10 that differs from rev-vdW-DF2's by over 2 μB, so that energy may include the slab's own magnetism.", "NH3* had the program's warning on its electronic state: density in vacuum.", "The top has a moment in r²SCAN+rVV10 that differs from rev-vdW-DF2's by over 2 μB, so that energy may include the slab's own magnetism."]}, "run_times": ["a search for a fragment's poses with the learned potential PET-MAD (170 atoms): 2,072 s on 16 vCPUs (Intel Xeon).", "a search for a step's saddles with the learned potential PET-MAD (170 atoms): 4,289 s on 16 vCPUs (Intel Xeon).", "rev-vdW-DF2 search for a saddle and its ends in our DFT code, with the learned potential PET-MAD choosing the steps (170 atoms): 3,633 s on 16 vCPUs (Intel Xeon).", "rev-vdW-DF2 relaxation of a slab in our DFT code (162 atoms): 446 s on 16 vCPUs (Intel Xeon).", "rev-vdW-DF2 single point on a slab in our DFT code, with a search for lower electronic states, 3 runs (162 to 170 atoms): 73 to 1,132 s each on 16 vCPUs (AMD EPYC, Intel Xeon).", "r²SCAN+rVV10 single point on a slab in our DFT code, with a search for lower electronic states, 2 runs (162 to 170 atoms): 229 to 3,183 s each on 16 vCPUs (AMD EPYC, Intel Xeon).", "optB88-vdW single point on a slab in our DFT code, with a search for lower electronic states, 2 runs (162 to 170 atoms): 88 to 1,653 s each on 16 vCPUs (Intel Xeon).", "RPBE single point on a slab in our DFT code, with a search for lower electronic states, 2 runs (162 to 170 atoms): 68 to 410 s each on 16 vCPUs (AMD EPYC).", "rev-vdW-DF2 force constants of an adsorbate by finite differences in our DFT code, 2 runs (170 atoms): 4,254 to 5,727 s each on 16 vCPUs (Intel Xeon)."]}